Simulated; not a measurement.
{"formula": "Y4Ni2Ru", "space_group": "C2/m", "property": "Bader charges", "method": {"name": "r²SCAN, with Bader's analysis of the density", "program": "our DFT code", "known_error": "In our tests on over 100 crystals, our DFT code's and VASP's mean charges of an element differed by 0.01 e in the median, and by about 0.3 e at most, in perchlorates, where our DFT code's match a calculation with all the electrons."}, "notes": ["Sites are numbered by element in the order of the structure's list, and are given only where an element's atoms differ by 0.05 e or more.", "A Bader charge is not an oxidation state: in a salt it's usually smaller, and in an alloy it also counts how the atoms share the space.", "Our own script averages the atoms' charges, and gives any maximum of the density on a bond between two like atoms of a non-metal or metalloid to those atoms.", "Electrons between the atoms, as in an electride, count as an atom's unless the density has a maximum there."], "structure": {"cell": {"a": 10.739, "b": 4.237, "c": 8.496, "beta": 125.87}, "sites": [["Y", "4i", 0.082, 0, 0.3702], ["Y", "4i", 0.3094, 0, 0.9047], ["Ni", "4i", 0.3659, 0, 0.3623], ["Ru", "2a", 0, 0, 0]], "relaxed_in": "r²SCAN", "starting_structure": "a calculated one from the Alexandria database"}, "values": {"mean_charges_e": {"Y": 1.4, "Ni": -1.6, "Ru": -2.38}, "charges_of_unlike_sites_e": {"Y1": 1.45, "Y2": 1.34}, "mean_basin_volumes_Å3": {"Y": 17.8, "Ni": 26.5, "Ru": 32.4}}, "ground_state": {"method": "r²SCAN", "program": "our DFT code", "energy_above_hull_meV_per_atom": 91, "magnetic_order": "none"}, "run_times": {"this_property": ["Our DFT code, r²SCAN single point with Bader charges (7 atoms, 576 k-points): 12 s on 16 vCPUs (AMD EPYC)."]}}